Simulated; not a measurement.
{"material": "amorphous Si₇₈P₁₂La₁₀ oxide", "nominal_atomic_percent": {"La": 3.32, "O": 66.78, "P": 3.99, "Si": 25.91}, "how_its_cells_were_made": "The learned potential PET-MAD-S 1.6 cooled 6 melts of about 100 atoms (starting temperature 3700 to 4500 K) at 81 to 98 K/ps, with its pressure corrected to DFT's, to 45% of their starting temperature, and then to 300 K in a few ps. VASP, in r²SCAN+rVV10 without spin, then relaxed each glass's atoms and volume at 0 K. Springs kept the hot anions from pairing. So fast a quench leaves more disorder than a real glass has, and the composition may really crystallise or unmix.", "cells": 6, "density": {"method": "The volume that VASP's r²SCAN+rVV10 gave after the learned potential's quench.", "known_error": "It was 4% from the measured density (root mean square) in 45 oxide glasses and dense films.", "g_per_cm3": 2.67}, "thermal_conductivity": {"method": "Calculated by the harmonic theory of Allen and Feldman, in r²SCAN+rVV10 without spin, by our plane-wave PAW DFT code. That relaxed each cell's atoms again at its volume, to 0.003 eV/Å, and found its force constants by perturbation theory, at 500 eV and Γ. They were interpolated to 4×4×4 wavevectors, with the long-ranged forces of the Born charges. A mode's diffusivity sums its couplings to the others by the heat flux, and we gave that sum's delta function a Gaussian's standard deviation of 1.4 to 1.5 meV, which is four spacings of the lower half of the modes. The modes have Bose–Einstein statistics, and the structure is frozen at every temperature. Anharmonicity, the long free paths of sound waves, any electrons' heat and a film's interfaces are left out.", "known_error": "It usually reads low, and it failed its check on films. For about 55 bulk oxide glasses at room temperature, it gave a median 0.8 of the measured value, and 0.65 to 1.1 for eight in ten. About a quarter of those were measured as diffusivities, which we multiplied by our own heat capacities. For 19 oxide and nitride films the median was 0.8 too, but that range was 0.5 to 1.6, and it predicted the changes between one laboratory's films no better than assuming none. In–Zn and In–Ga–Zn oxides read 0.45 to 0.75, and no oxide of Hf or Zr could be checked. Other temperatures are nearly unchecked, and the cold values can be much lower still, as Si₃N₄'s was at 100 K.", "numerical_tests": "In tests on three to fourteen oxide cells each, other k-points, a higher cutoff or HSE06 moved the value at 300 K by under 2%. Twice the atoms moved Al₂O₃'s by 2%, and SiO₂'s by −1 ± 8%. VASP's force constants, with our own sum, agreed within 3% in two cells.", "cautions": ["Some of these results are doubtful; see the notes after them."], "at_300_k_w_per_m_k": 0.747, "its_standard_error_over_the_cells": 0.02, "by_cell_at_300_k_w_per_m_k": {"1": 0.694, "2": 0.803, "3": 0.788, "4": 0.703, "5": 0.749, "6": 0.743}, "thermal_diffusivity_at_300_k_mm2_per_s": 0.439, "by_temperature_w_per_m_k": {"100 K": 0.381, "150 K": 0.52, "200 K": 0.619, "250 K": 0.691, "300 K": 0.747, "400 K": 0.825, "500 K": 0.875, "600 K": 0.909}, "notes_on_the_results": {"cautions": ["In cell 2, some interpolated modes away from Γ are imaginary, and are left out."]}}, "minimum_thermal_conductivity": {"method": "Cahill and Pohl's formula, for comparison, with the speeds of sound from Voigt's averages of VASP's r²SCAN+rVV10 elastic constants. For those a learned potential proposed how the ions follow a strain.", "known_error": "For about 75 oxides and nitrides, the value at 300 K was a median 1.0 times the measured one, and 0.7 to 1.6 for eight in ten. Such cells' Young's moduli average about a fifth under the measured ones, so the speeds are probably a tenth low.", "longitudinal_and_transverse_speeds_km_per_s": [5.14, 3.08], "at_300_k_w_per_m_k": 0.93, "at_high_temperature_w_per_m_k": 1.0}, "thermodynamics": {"method": "Our harmonic sums over the same r²SCAN+rVV10 modes of our DFT code, at constant volume.", "known_error": "They weren't checked against measurements. They leave out anharmonicity, expansion, the glass transition and the configurational entropy.", "heat_capacity_j_per_g_k": {"100 K": 0.243, "150 K": 0.37, "200 K": 0.476, "250 K": 0.564, "300 K": 0.638, "400 K": 0.752, "500 K": 0.83, "600 K": 0.883}, "vibrational_entropy_at_300_k_j_per_k_and_mole_of_atoms": 15.3, "zero_point_energy_mev_per_atom": 101.0}, "vibrations": {"method": "Our sums over the same harmonic r²SCAN+rVV10 modes and Allen–Feldman diffusivities of our DFT code, with the cells pooled. A participation ratio is 1 where all atoms share a mode's energy equally.", "known_error": "They weren't checked against measurements. In four cells of various glasses, VASP's wavenumbers agreed within about 5 cm⁻¹ (root mean square). So small a cell describes the lowest band poorly, and overstates a localised mode's participation ratio.", "columns": ["per cent of the modes", "their mean diffusivity in mm²/s", "per cent of the conductivity at 300 K", "their mean participation ratio at Γ", "per cent of the infrared intensity at Γ, by the Born charges of every cell"], "by_wavenumber_per_cm": {"0 to 100": [7.8, 0.74, 21.3, 0.32, 0.2], "100 to 200": [12.4, 0.595, 26.5, 0.44, 1.1], "200 to 300": [11.6, 0.461, 17.8, 0.46, 1.7], "300 to 400": [12.4, 0.39, 14.5, 0.47, 4.2], "400 to 500": [12.0, 0.299, 9.3, 0.45, 10.6], "500 to 600": [6.1, 0.212, 2.9, 0.35, 3.4], "600 to 700": [4.4, 0.301, 2.4, 0.34, 2.2], "700 to 800": [6.2, 0.268, 2.3, 0.3, 4.1], "800 to 900": [5.1, 0.132, 0.8, 0.2, 4.4], "900 to 1000": [3.7, 0.081, 0.2, 0.1, 13.7], "1000 to 1100": [9.0, 0.179, 1.0, 0.22, 36.4], "1100 to 1200": [6.7, 0.256, 0.8, 0.22, 13.7], "1200 to 1300": [2.5, 0.236, 0.2, 0.1, 3.7], "1300 to 1400": [0.2, 0.013, 0.0, 0.02, 0.4]}}, "dielectric_response": {"method": "Perturbation theory in r²SCAN+rVV10 by our DFT code, on a shifted 2×2×2 mesh, with the ions' part from the harmonic modes at Γ. One soft mode can dominate that part in a cell, so these are medians over every cell.", "known_error": "These weren't themselves checked against measurements. In 356 oxide cells both constants were a median 2% above those of a method in VASP, whose static constant erred by about 25% against measured oxides. That one was 1.6 to 1.8 times too high for five of nine films with much La or Zr, and only 0.4 to 0.6 of the four highest measured constants, those of Nb₂O₅, SrTa₂O₆, LaLuO₃ and a bismuth borate.", "electronic_dielectric_constant": 2.32, "static_dielectric_constant": 5.13, "mean_born_charges_e": {"La": 3.78, "O": -1.67, "P": 3.45, "Si": 3.26}}, "run_times": ["r²SCAN+rVV10 relaxation, perturbation theory with a field and Allen–Feldman sums in our DFT code, 6 runs (97 to 102 atoms): 406 to 516 s each on 16 vCPUs (AMD EPYC)."]}